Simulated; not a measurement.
{"formula": "Tl2Te", "space_group": "C2/c", "property": "relaxed structure and ground state", "method": {"name": "MS2", "program": "VASP 6.6.1", "in_general": "The crystal is relaxed with density functional theory in VASP, a plane-wave PAW code, using MS2, a meta-GGA functional, with spin. DFT starts from a learned potential's guess (PET-MAD or PET-OMat) where that lies near the starting structure, and from the starting structure too where the guess goes far. A few collinear magnetic orders are tried wherever a moment survives, and the relaxation keeps the starting symmetry unless such an order lowers it. All this is at 0 K, for perfectly ordered crystals, without zero-point energy, spin–orbit coupling, a Hubbard U or long-range dispersion forces. VASP gives the energies, forces and stresses, and our own optimiser moves the atoms and the cell, with the stress corrected for the finite cutoff. In our tests, runs on one structure settled in states up to 0.17 eV per atom apart, and volumes were up to 8% too small.", "caveats": ["Spin–orbit coupling, which is left out, may narrow or close this gap. In our tests on 202 insulators with thallium, pooled over methods from PBE and r²SCAN to hybrids and G₀W₀, it took 0.15 eV off the gap in the median, and up to 1.0."]}, "structure": {"cell": {"a": 15.647, "b": 8.902, "c": 30.977, "beta": 100.44}, "sites": [["Tl", "8f", 0.0074, 0.2342, 0.1442], ["Tl", "8f", 0.0399, 0.2665, 0.8083], ["Tl", "8f", 0.0851, 0.0968, 0.5864], ["Tl", "8f", 0.0824, 0.4138, 0.9301], ["Tl", "8f", 0.1049, 0.4368, 0.24], ["Tl", "8f", 0.1353, 0.4722, 0.0372], ["Tl", "8f", 0.1429, 0.0774, 0.0006], ["Tl", "8f", 0.1473, 0.0483, 0.6956], ["Tl", "8f", 0.196, 0.0931, 0.3123], ["Tl", "8f", 0.2113, 0.2365, 0.4385], ["Tl", "8f", 0.2193, 0.2363, 0.1208], ["Te", "4e", 0, 0.0976, 0.25], ["Te", "8f", 0.0329, 0.2455, 0.4831], ["Te", "8f", 0.102, 0.4187, 0.6295], ["Te", "8f", 0.113, 0.068, 0.8948], ["Te", "8f", 0.161, 0.4303, 0.3521], ["Te", "8f", 0.2318, 0.2548, 0.7739]], "relaxed_in": "MS2", "starting_structure": "a measured one from the Crystallography Open Database", "before_relaxation": {"space_group": "C2/c", "cell": {"a": 15.662, "b": 8.987, "c": 31.196, "beta": 100.76}, "sites": [["Tl", "8f", 0.0086, 0.2388, 0.1425], ["Tl", "8f", 0.0395, 0.2594, 0.8078], ["Tl", "8f", 0.083, 0.0902, 0.5849], ["Tl", "8f", 0.083, 0.4103, 0.9298], ["Tl", "8f", 0.1055, 0.4425, 0.2383], ["Tl", "8f", 0.1348, 0.4749, 0.036], ["Tl", "8f", 0.1456, 0.0757, 0.0003], ["Tl", "8f", 0.1486, 0.0452, 0.695], ["Tl", "8f", 0.195, 0.0964, 0.3124], ["Tl", "8f", 0.2144, 0.2439, 0.4379], ["Tl", "8f", 0.2205, 0.2372, 0.1204], ["Te", "4e", 0, 0.0988, 0.25], ["Te", "8f", 0.0317, 0.2437, 0.4825], ["Te", "8f", 0.1048, 0.41, 0.6284], ["Te", "8f", 0.1131, 0.0634, 0.895], ["Te", "8f", 0.1584, 0.434, 0.3511], ["Te", "8f", 0.2307, 0.2498, 0.774]]}}, "values": {"volume_Å3_per_atom": 32.15, "density_g_per_cm3": 9.24, "formation_energy_eV_per_atom": -0.245, "band_gap_eV": 0.33, "least_direct_gap_eV": 0.46, "magnetic_order": "none"}, "measured": ["Measured at 293 K: a = 15.662 Å, b = 8.987 Å, c = 31.196 Å and β = 100.76° (Černý et al., Acta Crystallographica C, 2002; COD 2012689). The relaxed volume is 1.6% smaller. In the measured cell, the relaxed fractional coordinates put every atom within 0.10 Å of its measured place."], "notes_on_the_results": {"notes": ["Relaxed Tl₂Te: space group C2/c, 66 atoms in the primitive cell, 32.15 Å³ per atom, 9.24 g/cm³", "Neighbours: Tl1 has 5 Te at 3.18 to 3.88 Å and 7 Tl at 3.52 to 3.99 Å [1 more Te at 4.40 Å]. Tl2 and Tl5 have 5 Te at 3.17 to 3.71 Å and 4 Tl at 3.45 to 3.64 Å. Tl3 and Tl10 have 3 Te at 3.15 to 3.42 Å and 6 Tl at 3.34 to 3.89 Å [more Te from 3.99 Å]. Tl4 has 5 Te at 3.13 to 3.81 Å and 8 Tl at 3.31 to 3.99 Å. Tl6 has 3 Te (1 at 3.15, 1 at 3.27 and 1 at 3.29 Å) and 4 Tl at 3.31 to 3.70 Å. Tl7 has 3 Te (1 at 3.22, 1 at 3.25 and 1 at 3.34 Å) and 4 Tl at 3.34 to 3.73 Å. Tl8 has 4 Te at 3.14 to 3.58 Å and 5 Tl at 3.38 to 3.77 Å [1 more Te at 3.88 Å]. Tl9 has 6 Te at 3.31 to 3.40 Å and 6 Tl at 3.77 to 4.01 Å [TlTe₆ octahedron]. Tl11 has 4 Te at 3.21 to 3.61 Å and 4 Tl at 3.41 to 3.74 Å. Te1 has 10 Tl at 3.31 to 3.71 Å. Te2 has 10 Tl at 3.25 to 3.99 Å. Te3 has 8 Tl at 3.13 to 3.65 Å. Te4 and Te6 have 8 Tl at 3.14 to 3.44 Å. Te5 has 8 Tl at 3.16 to 3.58 Å.", "DFT ends in this structure both from the starting structure and from a learned potential's guess.", "Formation energy: −0.245 eV per atom, from hcp Tl (space group P6_3/mmc) and trigonal Te (space group P3_121).", "Magnetism: no moments survive from a start with parallel spins.", "Band gap (MS2): 0.33 eV, indirect, from Γ to a point near k = (1, 0.07, 0). The least direct gap is 0.46 eV, at a point near k = (0, 0.04, 0). Spin–orbit coupling, which is left out, may narrow or close this gap. In our tests on 202 insulators with thallium, pooled over methods from PBE and r²SCAN to hybrids and G₀W₀, it took 0.15 eV off the gap in the median, and up to 1.0. Here k is in the reciprocal axes of the conventional cell."]}, "run_times": {"this_calculation": ["The learned potential PET-MAD, first guess at the structure, which DFT may not use (66 atoms): 12 s on 4 vCPUs (Intel Xeon).", "VASP, MS2 single point, 2 runs (66 atoms, 4 k-points, spin-polarised, light settings): 68 to 77 min each on 16 vCPUs.", "The learned potential PET-OMat, finite-difference Hessian to precondition DFT's relaxation, 3 runs (66 atoms): 24 to 26 s each on 4 vCPUs, summing to 75 s.", "VASP, MS2 relaxation, 3 runs (66 atoms): from 70 min (4 k-points, 4 steps) to 2.5 h (9 k-points, 6 steps) on 32 vCPUs (AMD EPYC), summing to 5.6 h.", "VASP, MS2 single point with band energies (66 atoms, 12 k-points, bands at 119 k-points): 7.6 h on 32 vCPUs (Intel Xeon).", "Together these used 459 vCPU-hours."]}}